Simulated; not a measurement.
{"formula": "Na2MgZnSb2", "space_group": "Ibam", "property": "effective masses", "method": {"name": "r²SCAN+rVV10 without spin–orbit coupling or phonons, as the bare bands' conductivity masses, averaged over each edge's carriers at 300 K", "program": "The DFT code and BoltzTraP2 26.3.1", "known_error": "In our tests against HSE06 with spin–orbit coupling, r²SCAN's mean masses were 8% off for the electrons of 12 semiconductors and 13% off for the holes of nine, which were mostly too light."}, "notes": ["A carrier's mass is the harmonic mean over directions.", "The distance to the next band is the least at one k-point, among the states within 0.1 eV of the edge.", "Spin–orbit coupling on its heavy atoms can change the masses markedly.", "Coordinates of k are in the reciprocal axes of the conventional cell.", "The remaining notes are on the crystal's structure and ground state.", "Without spin–orbit coupling, a narrow gap in r²SCAN+rVV10 of a compound of Sb, Te, Hg or Tl can be too wide as well as too narrow.", "With spin–orbit coupling a gap in r²SCAN+rVV10 is usually too narrow, so it needn't be nearer the real one than the gap without."], "values": {"electron_mass_mₑ": 0.4, "electron_masses_by_direction_mₑ": {"along a": 0.26, "along c": 0.46, "along b": 0.66}, "electron_density_of_states_mass_mₑ": 0.4, "effective_density_of_conduction_states_at_300_K_per_cm3": 6.4e+18, "conduction_bottom_at": "zone-boundary point k = (0, 1, 0)", "distance_to_the_next_conduction_band_eV": 0.63, "hole_mass_mₑ": 0.39, "hole_masses_by_direction_mₑ": {"along a": 0.28, "along c": 0.29, "along b": 1.4}, "hole_density_of_states_mass_mₑ": 1.6, "effective_density_of_valence_states_at_300_K_per_cm3": 5.3e+19, "valence_top_at": "Γ", "distance_to_the_next_valence_band_eV": 0.0}, "structure": {"cell": {"a": 6.289, "b": 15.033, "c": 6.448}, "sites": [["Na", "8j", 0.2462, 0.3237, 0], ["Mg", "4a", 0, 0, 0.25], ["Zn", "4b", 0.5, 0, 0.25], ["Sb", "8j", 0.2395, 0.6123, 0]], "relaxed_in": "r²SCAN+rVV10", "starting_structure": "a calculated one from the Alexandria database"}, "ground_state": {"method": "r²SCAN+rVV10", "program": "dft", "energy_above_hull_meV_per_atom": 9, "magnetic_order": "none"}, "run_times": {"this_property": ["r²SCAN+rVV10 single point with band energies, 6 runs (12 atoms, 75 k-points): from 4 s (bands at 40 k-points) to 23 s (bands at 200 k-points) on 16 vCPUs, summing to 75 s.", "BoltzTraP2, band interpolation and Boltzmann transport (12 atoms, 4 bands, 722 irreducible k-points): 16 s on 4 vCPUs (Intel Xeon).", "Together these used 21 vCPU-minutes."]}}